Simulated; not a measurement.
{"formula": "Sc2Se2S", "space_group": "C2/m", "property": "dielectric response", "method": {"name": "r²SCAN perturbation theory, at 0 K", "program": "dft"}, "notes": ["In our tests on crystals that have gaps under 1.5 eV and no Pb or Bi, the electronic permittivity was up to 40% off.", "The indices and the reflectance, at normal incidence, hold well below the gap and above the vibrations, and the polarisability is by Clausius and Mossotti's relation. A single permittivity is a mean over directions, and the single index and the reflectance follow from the mean electronic permittivity. The principal indices are listed lowest first, and the birefringence is their spread.", "Tensors have x along a and y in the plane of a and b, and a Born tensor is that of the atom at its site's listed position, with a row for each direction of the field. An element's sites are numbered in the structure's order.", "The listed frequencies are harmonic, at Γ and transverse, with each degenerate set given once. Stability away from Γ wasn't calculated.", "The remaining notes are on the crystal's structure and ground state.", "The gap in r²SCAN is typically 20 to 30% too narrow, by our tests."], "caution": "Some of these results are doubtful; see the notes after them.", "values": {"static_permittivity": 20.3, "electronic_permittivity": 7.99, "ionic_permittivity": 12.3, "refractive_index": 2.83, "principal_refractive_indices": [2.728, 2.871, 2.876], "birefringence": 0.148, "reflectance_below_the_gap": 0.228, "electronic_polarisability_Å3_per_formula_unit": 19.8, "static_permittivity_tensor": [[19.9, 0, 1.9], [0, 23.2, 0], [1.9, 0, 17.7]], "electronic_permittivity_tensor": [[8.01, 0, 0.39], [0, 8.24, 0], [0.39, 0, 7.71]], "born_charges_e": [{"site": "Sc1", "mean": 4.05, "tensor": [[3.34, 0, -0.41], [0, 4.23, 0], [-0.16, 0, 4.6]]}, {"site": "Sc2", "mean": 4.12, "tensor": [[4.68, 0, 1.05], [0, 4.25, 0], [0.82, 0, 3.42]]}, {"site": "Se1", "mean": -2.74, "tensor": [[-2.65, 0, 0.5], [0, -3.66, 0], [0.54, 0, -1.9]]}, {"site": "Se2", "mean": -2.54, "tensor": [[-2.33, 0, -0.18], [0, -3.74, 0], [-0.2, 0, -1.54]]}, {"site": "S", "mean": -2.89, "tensor": [[-3.03, 0, -0.97], [0, -1.08, 0], [-1.01, 0, -4.58]]}], "infrared_active_frequencies_cm-1": [112, 114, 129, 137, 142, 172, 192, 205, 220, 249, 310, 336], "permittivity_that_each_adds": [0.18, 0.25, 0.79, 0.41, 1.12, 1.62, 3.86, 0.15, 1.86, 0.29, 0.41, 1.34], "other_optical_frequencies_cm-1": [89, 93, 101, 116, 120, 136, 140, 151, 178, 188, 206, 241, 244, 310, 345], "highest_polar_longitudinal_frequency_cm-1": 432}, "structure": {"cell": {"a": 12.146, "b": 5.434, "c": 7.76, "beta": 112.04}, "sites": [["Sc", "4i", 0.0078, 0, 0.279], ["Sc", "4i", 0.3284, 0, 0.9026], ["Se", "4i", 0.1663, 0, 0.0789], ["Se", "4i", 0.4914, 0, 0.756], ["S", "4i", 0.154, 0, 0.602]], "relaxed_in": "r²SCAN", "starting_structure": "a calculated one from the Alexandria database"}, "ground_state": {"method": "r²SCAN", "program": "dft", "energy_above_hull_meV_per_atom": 68, "magnetic_order": "none"}, "notes_on_the_results": {"notes": ["The k-mesh may be coarse for the vibrations. It wasn't refined further, since a small error in their forces would change the static permittivity by under 4%.", "The least direct gap is only 1.28 eV in r²SCAN, whose gaps are usually too narrow, so the electronic permittivity and the figures that grow with it may be too large. In our tests r²SCAN's ε∞ was 7% above measurement in GaAs, but 29% in Cu₂O, whose band edge has d states.", "Of the 12.3 that the ions add to the mean permittivity, 3.86 comes from the vibration at 192 cm⁻¹ (kinetic energy 57% Sc and 42% Se), 1.86 from that at 220 cm⁻¹ (72% Sc and 18% S) and 1.62 from that at 172 cm⁻¹ (54% Se and 42% Sc). The lowest vibration that adds 0.1 or more is at 112 cm⁻¹ (45% Sc, 32% Se and 23% S), and adds 0.18. The polar vibrations' mean frequency, weighted by what each adds and taken over inverse squares, is 179 cm⁻¹.", "The lowest optical vibration's kinetic energy is 58% Se and 34% Sc, and the highest one's 90% S.", "The structure's symmetry forbids piezoelectricity.", "The remaining notes are on the crystal's structure and ground state.", "Another structure of this formula, one from Alexandria in space group Immm, lies 33 meV per atom below the crystal."], "on_the_method": {"known_error": "In our tests against measurements, in r²SCAN, electronic permittivities over 5, in transition metals' compounds, were typically 16% too high (12 crystals), and static ones from 20 to 40 were 16% off (20, mostly measured at room temperature)."}}, "run_times": {"this_property": ["r²SCAN DFPT Γ-point phonons, permittivity and Born charges with their ground state (10 atoms, 100 k-points, further k-points of its own for the field's response): 69 s on 16 vCPUs (AMD EPYC)."]}}